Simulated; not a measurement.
{"formula": "TlPa2Cl8", "space_group": "P-1", "property": "Bader charges", "method": {"name": "r²SCAN+rVV10, with Bader's analysis of the density", "program": "our DFT code", "known_error": "In our tests on over 100 crystals, our DFT code's and VASP's mean charges of an element differed by 0.01 e in the median, and by about 0.3 e at most, in perchlorates, where our DFT code's match a calculation with all the electrons."}, "notes": ["A Bader charge is not an oxidation state: in a salt it's usually smaller, and in an alloy it also counts how the atoms share the space.", "Our own script averages the atoms' charges, and gives any maximum of the density on a bond between two like atoms of a non-metal or metalloid to those atoms.", "Electrons between the atoms, as in an electride, count as an atom's unless the density has a maximum there.", "The values leave out spin–orbit coupling.", "The remaining notes are on the crystal's structure and ground state.", "Few compounds of Pa have been made, so a missing competing phase is likelier than usual.", "A partly filled 5f shell has several states in r²SCAN, and a calculation can end in one that is up to 0.1 eV per atom above the lowest, with another gap and another ranking of the magnetic orders. An order of the 5f electrons can distort a crystal far more here than it really does: in our tests it strained a cubic one by 3.5%.", "r²SCAN+rVV10 can give a metal moments that are too large, or that the real one lacks, and can choose the wrong order."], "caution": "The crystal's structure or ground state is in some doubt; see the notes after the results.", "structure": {"cell": {"a": 5.468, "b": 7.193, "c": 7.939, "alpha": 111.03, "beta": 93.81, "gamma": 97.17}, "sites": [["Tl", "1a", 0, 0, 0], ["Pa", "2i", 0.4951, 0.3283, 0.6884], ["Cl", "2i", 0.009, 0.6983, 0.2203], ["Cl", "2i", 0.2178, 0.3746, 0.4046], ["Cl", "2i", 0.3462, 0.9282, 0.6397], ["Cl", "2i", 0.4692, 0.706, 0.9572]], "relaxed_in": "r²SCAN+rVV10", "starting_structure": "a calculated one from the Alexandria database"}, "values": {"mean_charges_e": {"Tl": 0.81, "Pa": 2.39, "Cl": -0.7}, "mean_basin_volumes_Å3": {"Tl": 29.9, "Pa": 19.7, "Cl": 27.2}}, "ground_state": {"method": "r²SCAN+rVV10", "program": "our DFT code", "energy_above_hull_meV_per_atom": 0, "magnetic_order": "ferromagnetic", "kind_of_order_is_decided_in_this_method": false}, "notes_on_the_results": {"notes": ["The remaining notes are on the crystal's structure and ground state.", "The crystal's relaxation began in space group C2/m with 11 atoms in the primitive cell, and didn't keep that symmetry.", "The ground state's moments on protactinium are the spins alone, without the orbital moments that spin–orbit coupling brings. The real moments on protactinium, and their order, may be quite different, or they may vanish.", "The magnetic order is undecided, since the lowest states are too close to rank with confidence.", "r²SCAN puts the filled 5f levels of protactinium too high and the empty ones too low, which can close a gap, and then makes its magnetic order unreliable. Such salts are usually insulators, so the real crystal may well have a gap."]}, "run_times": {"this_property": ["Our DFT code, r²SCAN+rVV10 single point with Bader charges (22 atoms, 162 k-points, spin-polarised): 8.6 min on 16 vCPUs (Intel Xeon)."]}}